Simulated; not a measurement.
{"formula": "C9H10O4", "space_group": "P2_1", "property": "orbital make-up of the electronic states", "method": {"name": "r²SCAN+rVV10, with Löwdin's projections of the states", "program": "our DFT code", "known_error": "In our tests on 61 crystals, our DFT code and VASP agreed within 0.05 eV on a centre and 1 point on a share nine times in ten, but another choice of orbitals often changes a share by 10 to 60% of itself, and typically moves a centre by 0.1 eV, or by 0.3 for an early metal's d and 0.7 for a metal's p."}, "notes": ["Our DFT code projects the states on free atoms' orbitals, made orthogonal by Löwdin's method, and our own script averages over energy, so counts and shares are approximate.", "A shell's centre is the mean energy of the middle 80% of its filled states, over all its element's atoms, and its marks are the means around their 10% and 90% points. Its count includes its share of the bonds, so a formally empty shell has one too.", "What a shell has below the lowest energy that is counted, as in the 2s bands of N, O and F, is left out, so its count can be short.", "Energies are from the valence-band top, and states are counted down to −12 eV. A shell may have gaps between its marks, so its centre is a mean and needn't be a level. Weight in a distant band can pull a mark far out, and the centre too.", "The shares of the highest filled and the lowest empty state are means over any states that are degenerate with them. Those within 0.3 eV can differ, since a flatter band nearby can outweigh that state.", "The rest of the states lies in shells that aren't named, such as most elements' outer s, or in no orbital, as between the atoms.", "The remaining notes are on the crystal's structure and ground state.", "In a crystal of molecules, the gap in r²SCAN+rVV10 was typically 35 to 45% narrower than by G₀W₀ in our tests."], "values": {"filled_shells": {"C 2p": {"electrons_per_atom": 2.6, "centre_eV": -5.26, "lower_mark_eV": -9.4, "upper_mark_eV": -1.3}, "H 1s": {"electrons_per_atom": 0.6, "centre_eV": -5.95, "lower_mark_eV": -10.0, "upper_mark_eV": -3.3}, "O 2p": {"electrons_per_atom": 4.5, "centre_eV": -4.94, "lower_mark_eV": -9.3, "upper_mark_eV": -1.9}}, "shares_within_0.3_eV_of_the_valence_band_top_percent": {"C 2p": 66, "O 2p": 31, "H 1s": 1, "the rest": 2}, "shares_within_0.3_eV_of_the_conduction_band_bottom_percent": {"C 2p": 75, "O 2p": 14, "H 1s": 3, "the rest": 8}, "shares_of_the_highest_filled_state_percent": {"C 2p": 67, "O 2p": 31, "H 1s": 1, "the rest": 2}, "shares_of_the_lowest_empty_state_percent": {"C 2p": 79, "O 2p": 9, "H 1s": 2, "the rest": 10}}, "structure": {"cell": {"a": 6.094, "b": 11.279, "c": 6.634, "beta": 114.58}, "sites": [["C", "2a", 0.0132, 0, 0.4033], ["C", "2a", 0.0379, 0.067, 0.7565], ["C", "2a", 0.079, 0.5019, 0.4363], ["C", "2a", 0.2241, 0.0608, 0.4386], ["C", "2a", 0.2477, 0.1297, 0.7913], ["C", "2a", 0.3428, 0.1245, 0.6335], ["C", "2a", 0.328, 0.8094, 0.0496], ["C", "2a", 0.3307, 0.7597, 0.6901], ["C", "2a", 0.402, 0.7158, 0.9253], ["H", "2a", 0.0312, 0.5697, 0.1172], ["H", "2a", 0.0469, 0.8561, 0.097], ["H", "2a", 0.1358, 0.7711, 0.6065], ["H", "2a", 0.2412, 0.4524, 0.4623], ["H", "2a", 0.2584, 0.4089, 0.8104], ["H", "2a", 0.2947, 0.0578, 0.3134], ["H", "2a", 0.308, 0.6332, 0.9263], ["H", "2a", 0.3854, 0.6941, 0.6002], ["H", "2a", 0.4191, 0.8441, 0.6915], ["H", "2a", 0.5076, 0.1706, 0.6579], ["O", "2a", 0.0966, 0.4379, 0.7909], ["O", "2a", 0.1034, 0.7951, 0.0197], ["O", "2a", 0.3455, 0.1961, 0.9817], ["O", "2a", 0.4598, 0.8894, 0.1584]], "relaxed_in": "r²SCAN+rVV10", "starting_structure": "a measured one from the Crystallography Open Database"}, "ground_state": {"method": "r²SCAN+rVV10", "program": "our DFT code", "energy_above_hull_meV_per_atom": 196, "magnetic_order": "none"}, "notes_on_the_results": {"notes": ["The remaining notes are on the crystal's structure and ground state.", "Its volume ends 8% smaller than in the measured structure from which it began. The calculation leaves out thermal and zero-point expansion."]}, "run_times": {"this_property": ["Our DFT code, r²SCAN+rVV10 single point with density of states (46 atoms, 60 k-points, 450-point k-mesh for the density of states): 2.9 min on 16 vCPUs (Intel Xeon)."]}}